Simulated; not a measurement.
{"formula": "SrLaNiTaO6", "space_group": "F-43m", "property": "altermagnetism and spin splitting", "method": {"name": "r²SCAN+U (U = 2.4 eV on Ni)", "program": "dft", "known_error": "Its classing of a given order agreed with a second analysis for all 137 antiferromagnets in our tests, so it is as sure as the calculated order and structure."}, "notes": ["In the calculated order, spins are opposed in half of the Ni–Ni pairs at 5.62 Å and in all at 7.95 Å. The real crystal's pattern can be another.", "The values leave out spin–orbit coupling.", "The remaining notes are on the crystal's structure and ground state.", "In our tests on oxides of divalent Mn or Ni, the gap in r²SCAN with a U was mostly too narrow, by up to 1.8 eV.", "r²SCAN+U can choose the wrong magnetic order, or give one to a crystal that really has none."], "structure": {"cell": {"a": 7.948}, "sites": [["Sr", "4a", 0, 0, 0], ["La", "4b", 0.5, 0.5, 0.5], ["Ni", "4c", 0.25, 0.25, 0.25], ["Ta", "4d", 0.75, 0.75, 0.75], ["O", "24g", 0.5032, 0.25, 0.25]], "relaxed_in": "r²SCAN+U (U = 2.4 eV on Ni)", "starting_structure": "a calculated one from the Alexandria database"}, "values": {"is_altermagnet": false, "largest_spin_moment_within_a_sphere_μB": 1.7}, "ground_state": {"method": "r²SCAN+U", "program": "dft", "energy_above_hull_meV_per_atom": 49, "magnetic_order": "antiferromagnetic"}, "notes_on_the_results": {"notes": ["It isn't an altermagnet, since a translation takes one spin's atoms to the other's, which makes the two spins' bands the same at every k-point. None of the orders that were searched is one.", "The remaining notes are on the crystal's structure and ground state.", "Another structure of this formula, one from the Materials Project in space group Cm, lies 33 meV per atom below the crystal."]}}